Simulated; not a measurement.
{"formula": "Y2TaB6", "space_group": "P6/mmm", "property": "optical response and colour of a metal", "method": {"name": "r²SCAN", "program": "dft", "known_error": "In our tests on 21 metals, its reflectance near 633 nm missed the measured one by 4 percentage points in the median, but by 19 to 28 in copper, TiN and AuAl₂, and in an earlier test by 38 in VN."}, "notes": ["The spectrum is that of independent particles, without local fields or spin–orbit coupling. The free electrons' damping isn't calculated, but taken as 0.1 eV. The transitions between bands are smeared by 0.1 eV, and their lifetimes, which would smooth peaks and dips, are left out.", "A reflectance is a flat surface's at normal incidence, and the colour is that of its mirror reflection in daylight. They and ε are means over polarisations. The film is free-standing and has that mean ε, and the sunlight is AM1.5G. The sphere is far smaller than the wavelength, and a value for a range is a mean over photon energy.", "The lowest plasmon is taken as the first energy at which ε₁ rises through zero with an ε₂ under 2, or under 5 if that zero is sharp. The strongest peak of energy loss can lie far higher. Over 8 eV ε₁ often grazes zero, so the plasmon can be many eV wide, and another zero could have counted. Its energy hasn't been tested against measurement."], "structure": {"cell": {"a": 5.583, "c": 3.635}, "sites": [["Y", "2c", "1/3", "2/3", 0], ["Ta", "1a", 0, 0, 0], ["B", "6k", 0.3183, 0, 0.5]], "relaxed_in": "r²SCAN", "starting_structure": "a guess, made by putting other elements into a known structure and scaling its cell"}, "values": {"unscreened_plasma_energy_of_free_electrons_eV": 4.63, "least_unscreened_plasma_energy_over_polarisations_eV": 4.47, "polarisation_of_plasmon_and_onset": "none, as they are those of the mean ε", "lowest_plasmon_eV": 19.77, "interband_onset_eV": null, "reflectance_percent": {"450 nm": 43, "550 nm": 47, "633 nm": 48, "650 nm": 48}, "permittivity_at_633_nm": {"ε1": 6.7, "ε2": 18}, "interband_ε2": {"0.5 eV": 5.3, "0.75 eV": 6.5, "1 eV": 10, "1.25 eV": 12, "1.5 eV": 16, "2 eV": 18, "3 eV": 12, "5 eV": 7.8}, "colour_CIELAB": {"L*": 74, "a*": 0, "b*": 4, "C*": 4}, "sunlight_absorbed_by_an_opaque_piece_percent": 52, "daylight_through_a_10_nm_film_percent": 27, "width_of_hyperbolic_range_eV": 0.0, "absorption_of_a_small_sphere_in_water_um2_per_um3": {"400 to 700 nm": 14, "700 to 1350 nm": 6.1}, "mean_interband_ε2_from_800_to_2500_nm": 10}, "ground_state": {"method": "r²SCAN", "program": "dft", "energy_above_hull_meV_per_atom": 24, "magnetic_order": "none"}, "notes_on_the_results": {"notes": ["The free electrons' plasma energy is 4.63 eV (4.5 across c and 4.9 along c). The mean ε₁ first rises through zero at 0.94 eV, but with an ε₂ of 12 that is too damped to count as a plasmon. The lowest zero that is sharp, or has little loss, is the plasmon at 19.77 eV.", "Up to 8 eV, the mean ε₂ of the transitions between bands has local peaks of 19 at 1.8 eV and 11 at 5.4 eV. It is already over 1 at 0.3 eV, the lowest energy that is looked at, so no onset is given. A clear window, in which it stays under 1 just above the plasmon, is looked for only where the plasmon lies under 5 eV.", "Between 0.5 and 5 eV, a small sphere of it in water absorbs with its most prominent peak at 4.70 eV, where its cross-section for each volume is 41 μm² per μm³ and ε is 2.4 + 7.5i for the polarisation that absorbs most. The sphere's plasmon needs ε₁ near −3.5 and a small ε₂.", "From 6.08 eV to 6.77 eV, ε₁ is negative for one polarisation and positive for another, and that is the widest of several such stretches. But to count as hyperbolic it has to be larger in size than ε₂ in both, and no such range is 0.05 eV wide. Within that stretch it comes nearest at 6.31 eV, where ε is 0.86 + 7.6i across c and −0.90 + 7.8i along c."]}, "run_times": {"this_property": ["r²SCAN single point with independent-particle optics (9 atoms, 768 k-points, 75 bands, k·p interpolation between the k-points): 44 s on 4 vCPUs (AMD EPYC)."]}}